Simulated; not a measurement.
{"formula": "SrYPd2Al4", "space_group": "Amm2", "property": "plasma frequency and Fermi velocity", "method": {"name": "r²SCAN", "program": "The DFT code and BoltzTraP2 26.3.1", "known_error": "In our tests on 28 metals, its plasma frequencies missed the measured ones by 13% in the median and were mostly too high, most of all in the magnets Fe and FeSn, at 1.7 and 2.6 times the measured."}, "notes": ["BoltzTraP2 interpolated the bands from 505 irreducible k-points. The sums over the Fermi surface are at 300 K, without spin–orbit coupling. The plasma frequency is Drude's, unscreened. All electrons are taken to have one mean free path λ, which isn't calculated. Correlations that make electrons heavier are left out."], "structure": {"cell": {"a": 7.225, "b": 4.22, "c": 10.825}, "sites": [["Sr", "2a", 0, 0, 0], ["Y", "2b", 0.5, 0, 0.1128], ["Pd", "2a", 0, 0, 0.2737], ["Pd", "2b", 0.5, 0, 0.839], ["Al", "4c", 0.1984, 0, 0.7207], ["Al", "4c", 0.3129, 0, 0.3887]], "relaxed_in": "r²SCAN", "starting_structure": "a calculated one from the Open Quantum Materials Database"}, "values": {"plasma_frequency_eV": 3.92, "rms_fermi_velocity_1e5_m_per_s": 4.96, "resistivity_times_mean_free_path_1e-16_ohm_m2": 17.2, "lowest_plasma_frequency_eV": 3.38, "highest_plasma_frequency_eV": 4.69, "resistivity_times_mean_free_path_along_best_axis_1e-16_ohm_m2": 12.5, "resistivity_times_mean_free_path_along_worst_axis_1e-16_ohm_m2": 23.9}, "ground_state": {"method": "r²SCAN", "program": "dft", "energy_above_hull_meV_per_atom": 45, "magnetic_order": "none"}, "notes_on_the_results": {"notes": ["The plasma frequency is 4.69 eV along b, 3.55 along c and 3.38 along a, with a root mean square of 3.92. On their own k-mesh, these sums have 0.49 states per eV and atom at the Fermi level.", "The resistivity times λ is 12.5 × 10⁻¹⁶ Ω m² along b, 19.0 along c and 23.9 along a, with a harmonic mean of 17.2."]}, "run_times": {"this_property": ["r²SCAN single point with band energies (8 atoms, 300 k-points, bands at 102 k-points): 25 s on 4 vCPUs (AMD EPYC).", "r²SCAN single point with band energies, 4 runs (8 atoms, 300 k-points): from 6 s (bands at 228 k-points) to 17 s (bands at 320 k-points) on 16 vCPUs (AMD EPYC), summing to 55 s.", "BoltzTraP2, band interpolation and Boltzmann transport, 3 runs (8 atoms, 5 bands): from 4 s (102 irreducible k-points) to 5 s (505 irreducible k-points) on 4 vCPUs (Intel Xeon), summing to 14 s.", "Together these used 17 vCPU-minutes."]}}